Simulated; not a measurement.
{"formula": "K3TiCl7", "space_group": "Cm", "property": "relaxed structure and formation energy", "method": {"name": "r²SCAN+rVV10", "program": "dft"}, "notes": ["The hull is built from a list of measured and predicted phases of these elements, in the same method. Most of those were relaxed by a learned potential and then loosely by DFT, which in a few left the potential's cell as it was.", "In our tests the cohesive energies of 22 transition metals missed by 0.4 eV per atom on average, and a compound carries its elements' errors in proportion.", "A label such as K1 counts that element's sites, in the structure's order.", "The formation energy is relative to bcc K, ω-Ti (lower in r²SCAN+rVV10 than its usual form) and Cl₂ molecules.", "Our list of phases has no other structure of this formula, so none was compared.", "The gap of a halide in r²SCAN+rVV10 is typically 25 to 35% too narrow, by our tests."], "caution": "Some of these results are doubtful; see the notes after them.", "values": {"formation_energy_eV_per_atom": -2.101, "energy_above_hull_meV_per_atom": 76, "cohesive_energy_eV_per_atom": 3.63, "band_gap_eV": 2.17, "gap_is_direct": false, "least_direct_gap_eV": 2.18, "density_g_per_cm3": 2.2, "volume_Å3_per_atom": 28.37, "magnetic_order": "none", "dimensions_of_bonding": 3, "is_polar": true, "nearest_neighbours_Å": {"Ti–Cl": 2.32, "K–Cl": 3.04}, "neighbours": {"K1": "9 Cl at 3.04 to 3.49 Å", "K2": "7 Cl (6 at 3.09 to 3.40 and 1 at 3.88 Å) [1 more Cl at 4.27 Å]", "Ti": "6 Cl (2 at 2.32, 3 at 2.34 and 1 at 2.43 Å) [TiCl₆ octahedron]", "Cl1, Cl2 and Cl5": "1 Ti at 2.34 to 2.43 Å and 3 K at 3.10 to 3.44 Å", "Cl3": "5 K (1 at 3.04, 2 at 3.09 and 2 at 3.40 Å)", "Cl4": "1 Ti at 2.32 Å and 3 K (1 at 3.10, 1 at 3.49 and 1 at 3.88 Å)"}, "lowest_mixture_of_other_formulas": [{"formula": "K2TiCl6", "space_group": "Fm-3m", "share_of_atoms": 0.818, "formation_energy_eV_per_atom": -2.151, "structure_is_from": "the Materials Project"}, {"formula": "KCl", "space_group": "Fm-3m", "share_of_atoms": 0.182, "formation_energy_eV_per_atom": -2.288, "structure_is_from": "the Materials Project"}], "energy_above_that_mixture_meV_per_atom": 76}, "structure": {"cell": {"a": 8.726, "b": 9.302, "c": 8.095, "beta": 108.19}, "sites": [["K", "2a", 0, 0, 0], ["K", "4b", 0.0712, 0.2698, 0.5487], ["Ti", "2a", 0.4858, 0, 0.0618], ["Cl", "2a", 0.3578, 0, 0.2882], ["Cl", "2a", 0.6092, 0, 0.8432], ["Cl", "2a", 0.8869, 0, 0.6052], ["Cl", "4b", 0.1582, 0.3203, 0.2099], ["Cl", "4b", 0.3046, 0.175, 0.9063]], "relaxed_in": "r²SCAN+rVV10", "before_relaxation": {"source": "a calculated one from the Alexandria database", "space_group": "Cm", "cell": {"a": 9.7, "b": 9.981, "c": 7.639, "beta": 108.35}, "sites": [["K", "2a", 0, 0, 0], ["K", "4b", 0.0209, 0.2784, 0.5445], ["Ti", "2a", 0.4918, 0, 0.0315], ["Cl", "2a", 0.3475, 0, 0.2358], ["Cl", "2a", 0.6462, 0, 0.8426], ["Cl", "2a", 0.9406, 0, 0.5913], ["Cl", "4b", 0.1365, 0.3283, 0.2078], ["Cl", "4b", 0.3425, 0.165, 0.8424]]}}, "notes_on_the_results": {"notes": ["DFT reaches this structure both by itself and after a learned potential has taken the relaxation's first steps. No distortion of lower symmetry was looked for, except any that an order of spins or orbitals brings, so the crystal may be unstable against one.", "The crystal's relaxation moved far from the starting structure.", "No moments survive from a start with parallel spins.", "The band gap is indirect, from a point near k = (0.26, 0.87, −0.27) to Γ. The least direct gap lies at Γ. Here k is in the reciprocal axes of the conventional cell."], "on_the_method": {"known_error": "On compounds with a large volume per atom in our tests, it missed measured formation enthalpies by 0.06 eV per atom and volumes by 1.7% on average. Its competing phases and elements may have used any of our builds. Put on one zero, their energies agreed within 0.13 meV per atom in nine of ten, but about one magnetic run in fifty ended in another state."}}, "run_times": {"relaxation_and_ground_state": ["The learned potential PET-MAD, first guess at the structure, which DFT may not use (11 atoms): 14 s on 4 vCPUs (AMD EPYC).", "r²SCAN+rVV10 single point, 2 runs (11 atoms, spin-polarised): 24 s (32 k-points) and 28 s (36 k-points) on 4 vCPUs (Intel Xeon).", "r²SCAN+rVV10 single point (11 atoms, 128 k-points): 8 s on 16 vCPUs (Intel Xeon).", "r²SCAN+rVV10 relaxation (11 atoms, 32 k-points, 8 steps): 26 s on 16 vCPUs (Intel Xeon).", "r²SCAN+rVV10 relaxation, 2 runs (11 atoms, 18 k-points): 13 s (2 steps) and 28 s (8 steps) on 4 vCPUs (Intel Xeon).", "r²SCAN+rVV10 single point with band energies, 2 runs (11 atoms, 32 k-points): 10 s (bands at 42 k-points) and 14 s (bands at 89 k-points) on 16 vCPUs (Intel Xeon).", "r²SCAN+rVV10 single point with band energies (11 atoms, 32 k-points, bands at 15 k-points): 21 s on 4 vCPUs (Intel Xeon).", "Together these used 24 vCPU-minutes."]}}